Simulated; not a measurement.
{"material": "amorphous Nb₆₁Ti₃₉ oxide", "nominal_atomic_percent": {"Nb": 18.46, "O": 69.74, "Ti": 11.8}, "how_its_cells_were_made": "The learned potential PET-MAD-S 1.6 cooled 6 melts of about 98 atoms (starting temperature 2900 to 3900 K) at 65 to 85 K/ps, with its pressure corrected to DFT's, to 45% of their starting temperature, and then to 300 K in a few ps. VASP, in r²SCAN+rVV10 without spin, then relaxed each glass's atoms and volume at 0 K. Springs kept the hot anions from pairing. So fast a quench leaves more disorder than a real glass has, and the composition may really crystallise or unmix.", "cell": "Number 6 of 6. One cell's values scatter about the glass's.", "atoms_in_the_cell": {"Nb": 18, "O": 67, "Ti": 11}, "structure": {"method": "A learned potential's quench, last relaxed in r²SCAN+rVV10 by our DFT code.", "cubic_cell_side_angstrom": 10.774, "positions_angstrom": {"Nb": [[0.31, 4.68, 10.5], [4.12, 3.13, 1.43], [9.0, 7.35, 4.08], [3.92, 9.18, 7.97], [7.24, 4.51, 0.18], [6.08, 6.07, 3.55], [9.57, 6.86, 6.99], [6.13, 0.38, 6.64], [2.57, 3.35, 4.66], [8.83, 3.48, 3.44], [9.53, 7.49, 10.37], [3.89, 1.36, 9.59], [4.75, 6.75, 0.82], [5.56, 8.99, 4.41], [10.21, 10.75, 3.52], [10.71, 2.3, 6.24], [0.76, 9.98, 6.49], [5.89, 3.41, 5.59]], "O": [[1.49, 0.41, 10.15], [4.73, 7.26, 2.68], [10.68, 8.56, 7.2], [1.09, 9.86, 4.61], [0.32, 6.47, 9.38], [1.71, 7.53, 3.12], [10.38, 4.51, 3.49], [4.49, 0.28, 7.82], [5.21, 4.54, 4.04], [2.46, 6.05, 7.4], [7.23, 8.13, 3.31], [1.29, 1.97, 4.76], [5.53, 8.45, 0.44], [2.57, 9.47, 6.68], [5.85, 5.89, 10.23], [0.23, 8.67, 0.03], [9.66, 1.81, 3.25], [7.25, 0.08, 8.16], [7.31, 4.86, 8.94], [6.56, 5.79, 1.66], [5.94, 3.33, 0.76], [2.09, 4.98, 4.01], [4.42, 4.62, 8.47], [2.98, 9.4, 1.4], [2.18, 8.55, 8.96], [8.78, 7.68, 8.74], [9.32, 0.47, 9.88], [9.9, 2.55, 8.06], [4.39, 1.07, 0.85], [0.79, 10.37, 2.31], [7.91, 5.58, 3.99], [3.16, 6.86, 10.63], [5.61, 1.83, 9.42], [7.08, 2.44, 6.97], [8.75, 10.36, 2.28], [3.43, 2.59, 3.15], [2.88, 2.34, 8.31], [1.32, 3.69, 6.5], [7.99, 2.81, 9.78], [4.77, 7.51, 8.24], [10.13, 0.52, 5.57], [5.21, 9.35, 6.41], [3.75, 9.43, 4.13], [6.79, 10.7, 0.33], [1.05, 5.23, 1.3], [1.85, 4.62, 9.38], [9.34, 3.26, 5.6], [9.47, 9.13, 4.33], [3.83, 3.75, 6.04], [9.96, 6.95, 2.56], [7.14, 2.96, 4.25], [8.13, 7.36, 6.08], [6.34, 4.93, 6.64], [5.6, 7.22, 5.05], [6.84, 10.37, 5.07], [5.12, 1.65, 5.63], [3.87, 10.07, 9.86], [9.25, 5.53, 10.73], [8.2, 8.13, 0.68], [10.43, 6.64, 5.24], [3.05, 2.85, 10.76], [0.01, 2.87, 10.54], [0.71, 0.73, 7.65], [8.34, 3.8, 1.68], [9.37, 5.1, 7.54], [5.72, 9.99, 2.58], [3.99, 4.94, 1.5]], "Ti": [[7.39, 9.44, 1.68], [10.74, 1.34, 9.43], [1.84, 9.49, 10.6], [2.75, 4.09, 7.7], [2.16, 9.21, 3.19], [2.15, 6.62, 9.02], [8.26, 3.58, 7.92], [7.43, 0.98, 9.75], [4.72, 10.07, 1.01], [5.68, 5.76, 8.26], [0.75, 5.89, 3.03]]}}, "density": {"method": "The volume that VASP's r²SCAN+rVV10 gave after the learned potential's quench.", "known_error": "It was 4% from the measured density (root mean square) in 45 oxide glasses and dense films.", "g_per_cm3": 4.34}, "thermal_conductivity": {"method": "Calculated by the harmonic theory of Allen and Feldman, in r²SCAN+rVV10 without spin, by our plane-wave PAW DFT code. That relaxed the cell's atoms again at its volume, to 0.003 eV/Å, and found its force constants by perturbation theory, at 500 eV and Γ. They were interpolated to 4×4×4 wavevectors, with the long-ranged forces of the Born charges. A mode's diffusivity sums its couplings to the others by the heat flux, and we gave that sum's delta function a Gaussian's standard deviation of 1.2 meV, which is four spacings of the lower half of the modes. The modes have Bose–Einstein statistics, and the structure is frozen at every temperature. Anharmonicity, the long free paths of sound waves, any electrons' heat and a film's interfaces are left out.", "known_error": "It usually reads low, and it failed its check on films. For about 55 bulk oxide glasses at room temperature, it gave a median 0.8 of the measured value, and 0.65 to 1.1 for eight in ten. About a quarter of those were measured as diffusivities, which we multiplied by our own heat capacities. For 19 oxide and nitride films the median was 0.8 too, but that range was 0.5 to 1.6, and it predicted the changes between one laboratory's films no better than assuming none. In–Zn and In–Ga–Zn oxides read 0.45 to 0.75, and no oxide of Hf or Zr could be checked. Other temperatures are nearly unchecked, and the cold values can be much lower still, as Si₃N₄'s was at 100 K.", "cautions": ["Some of these results are doubtful; see the notes after them."], "at_300_k_w_per_m_k": 0.951, "along_x_y_and_z_at_300_k_w_per_m_k": [0.937, 0.999, 0.918], "by_temperature_w_per_m_k": {"100 K": 0.461, "150 K": 0.646, "200 K": 0.781, "250 K": 0.879, "300 K": 0.951, "400 K": 1.04, "500 K": 1.1, "600 K": 1.13}, "notes_on_the_results": {"cautions": ["In this cell, some interpolated modes away from Γ are imaginary, and are left out."]}}, "dielectric_response": {"method": "Perturbation theory in r²SCAN+rVV10 by our DFT code, on a shifted 2×2×2 mesh, with the ions' part from the harmonic modes at Γ. One soft mode can dominate that part in a cell.", "known_error": "These weren't themselves checked against measurements. In 356 oxide cells both constants were a median 2% above those of a method in VASP, whose static constant erred by about 25% against measured oxides. That one was 1.6 to 1.8 times too high for five of nine films with much La or Zr, and only 0.4 to 0.6 of the four highest measured constants, those of Nb₂O₅, SrTa₂O₆, LaLuO₃ and a bismuth borate.", "electronic_dielectric_constant": 5.04, "static_dielectric_constant": 29.2, "mean_born_charges_e": {"Nb": 6.25, "O": -2.59, "Ti": 5.55}}, "run_times": ["r²SCAN+rVV10 relaxation, perturbation theory with a field and Allen–Feldman sums in our DFT code (96 atoms): 466 s on 16 vCPUs (AMD EPYC)."]}